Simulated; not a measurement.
{"formula": "C18H16FN", "space_group": "P-1", "property": "band gap", "method": {"name": "HSE06, without phonons or spin–orbit coupling, but for the values that name the coupling", "program": "dft", "known_error": "In our tests on crystals of molecules or rare-gas atoms, HSE06's gap was 2 to 4.6 eV narrower than our G₀W₀'s and 3.8 narrower than one measured band gap, though 0.3 above one edge of absorption."}, "notes": ["Coordinates of k are in the reciprocal axes of the conventional cell."], "values": {"band_gap_eV": 4.08, "gap_type": "direct", "valence_top_at": "zone-boundary point k = (0, 0, 0.5)", "conduction_bottom_at": "zone-boundary point k = (0, 0, 0.5)", "least_direct_gap_eV": 4.08, "band_gap_with_spin_orbit_eV": 4.08}, "structure": {"cell": {"a": 8.635, "b": 9.521, "c": 9.567, "alpha": 108.84, "beta": 100.36, "gamma": 114.41}, "sites": [["C", "2i", 0.0256, 0.1159, 0.2704], ["C", "2i", 0.028, 0.2051, 0.4187], ["C", "2i", 0.1081, 0.7642, 0.3708], ["C", "2i", 0.1118, 0.8693, 0.5291], ["C", "2i", 0.119, 0.0505, 0.8239], ["C", "2i", 0.1726, 0.6396, 0.3832], ["C", "2i", 0.1934, 0.5414, 0.2299], ["C", "2i", 0.232, 0.6357, 0.1284], ["C", "2i", 0.244, 0.7967, 0.1725], ["C", "2i", 0.2557, 0.0361, 0.6289], ["C", "2i", 0.261, 0.5651, 0.9907], ["C", "2i", 0.2602, 0.1287, 0.777], ["C", "2i", 0.2829, 0.8807, 0.0762], ["C", "2i", 0.3008, 0.6489, 0.8958], ["C", "2i", 0.311, 0.8077, 0.9394], ["C", "2i", 0.3564, 0.5266, 0.2949], ["C", "2i", 0.3584, 0.7275, 0.5176], ["C", "2i", 0.4465, 0.6298, 0.4495], ["H", "2i", 0.0341, 0.3132, 0.7127], ["H", "2i", 0.069, 0.5436, 0.4055], ["H", "2i", 0.0705, 0.4146, 0.1566], ["H", "2i", 0.1314, 0.1742, 0.2276], ["H", "2i", 0.141, 0.3354, 0.4947], ["H", "2i", 0.198, 0.9706, 0.3166], ["H", "2i", 0.251, 0.4404, 0.9578], ["H", "2i", 0.2901, 1.0043, 0.1096], ["H", "2i", 0.322, 0.5902, 0.7887], ["H", "2i", 0.3404, 0.8757, 0.8673], ["H", "2i", 0.3426, 0.7237, 0.6274], ["H", "2i", 0.3671, 0.0957, 0.592], ["H", "2i", 0.3735, 0.2575, 0.8554], ["H", "2i", 0.3974, 0.4478, 0.2188], ["H", "2i", 0.4416, 0.8642, 0.5475], ["H", "2i", 0.4278, 0.3533, 0.481], ["N", "2i", 0.223, 0.8746, 0.3123], ["F", "2i", 0.1224, 0.1408, 0.9679]], "relaxed_in": "r²SCAN+rVV10", "starting_structure": "a measured one from the Crystallography Open Database"}, "ground_state": {"method": "r²SCAN+rVV10", "program": "dft", "energy_above_hull_meV_per_atom": 201, "band_gap_eV": 3.26, "magnetic_order": "none"}, "notes_on_the_results": {"notes": ["The valence bands are as high at the zone-boundary point k = (0.5, −0.5, 0.5), to within 0.01 eV.", "Spin–orbit coupling doesn't change the gap in r²SCAN on this structure, and so is taken not to change HSE06's.", "The remaining notes are on the crystal's structure and ground state.", "Its volume ends 6% smaller than in the measured structure from which it began. The calculation leaves out thermal and zero-point expansion."]}, "run_times": {"this_property": ["HSE06 single point with band energies (72 atoms, 8 k-points, bands at 4 k-points): 21 s on 16 vCPUs (AMD EPYC).", "r²SCAN single point, 2 runs (72 atoms): 5 s (18 k-points) and 14 s (64 k-points) on 16 vCPUs (AMD EPYC).", "r²SCAN single point with band energies, 2 runs (72 atoms, 18 k-points): 7 s (bands at 14 k-points) and 22 s (bands at 80 k-points) on 16 vCPUs (AMD EPYC).", "r²SCAN+SOC single point with band energies (72 atoms, 18 k-points, with a search for the band edges over many further k-points): 18 s on 16 vCPUs (AMD EPYC).", "Together these used 23 vCPU-minutes.", "Of these, the runs added for a study of the band edges with spin–orbit coupling (methods run: r²SCAN, r²SCAN+SOC) used 18 vCPU-minutes.", "A calculation may also rest on runs that weren't added for it."]}}